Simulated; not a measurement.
{"formula": "TiNI", "space_group": "Pmmn", "property": "point defect", "of": {"defect": "S on N's site"}, "method": {"name": "HSE06 supercell at one k-point, with the atoms held where r²SCAN+rVV10 left them after a search in PBEsol, and corrected for its size", "program": "VASP 6.6.1, with our DFT code for the band gap and the permittivities, and pydefect 0.10.1 for the correction", "known_error": "Twenty donors' levels were 0.13 eV from measured ones on average, but the eight deeper than 0.1 eV were 0.3 off and the worst 1.2; those tests had no host whose gap r²SCAN closes."}, "notes": ["A shallow level's depth isn't the hybrid's own, since the model takes its mass and permittivity from the study in r²SCAN."], "caution": "Some of these results are doubtful; see the notes after them.", "values": {"host_band_gap_eV": 0.55, "stable_charges": [1, 0], "transition_levels": [{"charges": "+1/0", "above_valence_band_eV": 0.55, "below_conduction_band_eV": 0.0, "kind": "shallow donor"}]}, "structure": {"origin_choice": 2, "cell": {"a": 3.521, "b": 3.928, "c": 9.026}, "sites": [["Ti", "2a", 0.25, 0.25, 0.0777], ["N", "2b", 0.25, 0.75, 0.0342], ["I", "2b", 0.25, 0.75, 0.6796]], "relaxed_in": "r²SCAN+rVV10", "starting_structure": "a measured one from the Crystallography Open Database"}, "ground_state": {"method": "r²SCAN+rVV10", "program": "our DFT code", "energy_above_hull_meV_per_atom": 0, "magnetic_order": "none"}, "notes_on_the_results": {"notes": ["Charges from +1 to −1 were calculated, in a supercell of 48 atoms whose images lie 10.6 Å apart. There, at one mean-value k-point, away from Γ, VASP relaxed ten defect structures with PBEsol, and then, with r²SCAN+rVV10, the best at each charge that the defect held. A relaxation stops, often at its first step in the second functional, once it is predicted to gain under 4 meV more in the first or 8 meV in the second, and that gain is counted. One that runs out of steps may have up to 50 meV left. The size correction (after Kumagai and Oba) uses a static permittivity of 7 to 73 by axis, from our DFT code's perturbation theory with r²SCAN. That functional gives this crystal a direct gap of only 0.07 eV, so the permittivity is a rough one, from a coarse k-mesh that avoids the points of high symmetry.", "VASP then ran HSE06 on two of the defect's structures and on the perfect cell, with the atoms held. Those are the states that were stable in r²SCAN or might become so, and the hybrid hasn't tested any other charge. The valence-band top is the perfect cell's highest level, moved by r²SCAN's step from its k-point to the true top, and the gap of 0.5 eV is HSE06's by our DFT code. Spin–orbit coupling is left out, and may narrow that gap by up to a few tenths of an eV.", "As the Fermi level rises through the gap, the defect's charge goes from +1 to 0. (+1/0) is shallow: no deeper state of its electron was found, and a hydrogen-like model with a calculated band mass of 0.31 free-electron masses binds it by under 0.01 eV. No negative state was found to be stable in the gap.", "Counting from the valence-band top, the study from r²SCAN+rVV10's energies, in the same gap, has (+1/0) shallow, under 0.01 eV from the conduction-band bottom by a hydrogen-like model.", "At a charge of +1, it has 4 Ti at 2.28 to 2.49 Å, where N had 4 Ti at 2.00 to 2.03 Å, and lies 0.8 Å off the site.", "In HSE06 some of the charge is in a band at a charge of 0, so that state is left out.", "At a charge of −1 the extra electrons spread widely from each of the search's usual starting structures that settled in PBEsol, whose conduction band lies too low. So four distorted starting structures were relaxed again at a k-point where that band lies 0.65 eV higher. None gave a settled structure with those electrons localised in the gap. A DX centre isn't ruled out.", "These further numbers aren't settled. A state at a charge of 0 isn't counted, since some of the charge is in a band. If it is counted, then by HSE06's own states, at +1 and 0, (+1/0) lies 0.22 eV inside the conduction band. The energy of so spread an electron depends on the cell. At its one k-point, the perfect crystal's lowest empty level lies 0.50 eV above the conduction-band bottom, and the electron gains up to 0.13 eV by exchange with itself.", "With so narrow a gap in r²SCAN the bands are far from parabolic, so the band mass is rough, and so is a shallow level's depth. Only the nearest neighbours are listed, so longer bonds may be left out.", "The remaining notes are on the crystal's structure and ground state.", "In r²SCAN+rVV10, a gap as narrow as this crystal's is often half the real one, or less."]}, "run_times": {"this_property": ["Our DFT code, r²SCAN single point, 2 runs (6 atoms): 8 s (80 k-points) and 13 s (720 k-points) on 4 vCPUs (AMD EPYC).", "Our DFT code, r²SCAN single point with band energies (6 atoms, 336 k-points, bands at 303 k-points): 7 s on 16 vCPUs (AMD EPYC).", "Our DFT code, r²SCAN single point with band energies, 2 runs (6 atoms, 336 k-points): 9 s (bands at 4 k-points) and 14 s (bands at 15 k-points) on 4 vCPUs (AMD EPYC).", "Our DFT code, HSE06 single point with band energies, 2 runs (6 atoms, 120 k-points): 52 s (bands at 2 k-points) and 69 s (bands at 4 k-points) on 16 vCPUs (AMD EPYC).", "Our DFT code, HSE06 single point (6 atoms, 120 k-points): 35 s on 16 vCPUs (AMD EPYC).", "Our DFT code, r²SCAN single point with band energies (6 atoms, 160 k-points, bands at 4 k-points): 9 s on 4 vCPUs (AMD EPYC).", "Our DFT code, r²SCAN DFPT permittivity and Born charges with their ground state (6 atoms, 64 k-points): 3.2 min on 4 vCPUs (AMD EPYC).", "Our DFT code, r²SCAN DFPT Γ-point phonons with their ground state (6 atoms, 64 k-points): 6.9 min on 4 vCPUs (AMD EPYC).", "pydefect, finite-size charge corrections, 10 runs: 2 to 3 s each on 4 vCPUs, summing to 21 s.", "Its runs, timed or not, include those on the perfect crystal, and the semilocal search for the defect's structures."]}}